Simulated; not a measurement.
{"formula": "RhSn4", "space_group": "I4_1/acd", "property": "plasma frequency and Fermi velocity", "method": {"name": "r²SCAN", "program": "The DFT code and BoltzTraP2 26.3.1", "known_error": "In our tests on 28 metals, its plasma frequencies missed the measured ones by 13% in the median and were mostly too high, most of all in the magnets Fe and FeSn, at 1.7 and 2.6 times the measured."}, "notes": ["BoltzTraP2 interpolated the bands from 840 irreducible k-points. The sums over the Fermi surface are at 300 K, without spin–orbit coupling. The plasma frequency is Drude's, unscreened. All electrons are taken to have one mean free path λ, which isn't calculated. Correlations that make electrons heavier are left out.", "The remaining notes are on the crystal's structure and ground state.", "A real form can lie above another if it is made at high pressure or temperature. DFT can also misrank two forms, as r²SCAN puts rutile above anatase, and hcp Co above bcc.", "r²SCAN puts grey tin, the reference for Sn, about 0.1 eV per atom too far below white tin, the metal (against the real difference in Mehl et al., arXiv:2010.07168). So a metal's formation energy can be about 0.1 eV too high for each Sn atom, as our fit to measured intermetallics also finds, with a wide scatter. That changes its energy above the hull only where elemental Sn is a competing phase."], "caution": "The crystal's structure or ground state is in some doubt; see the notes after the results.", "values": {"plasma_frequency_eV": 3.73, "rms_fermi_velocity_1e5_m_per_s": 6.18, "resistivity_times_mean_free_path_1e-16_ohm_m2": 23.7, "lowest_plasma_frequency_eV": 3.61, "highest_plasma_frequency_eV": 3.79, "resistivity_times_mean_free_path_along_best_axis_1e-16_ohm_m2": 21.9, "resistivity_times_mean_free_path_along_worst_axis_1e-16_ohm_m2": 28.1}, "structure": {"origin_choice": 2, "cell": {"a": 6.326, "c": 23.205}, "sites": [["Rh", "8b", 0, 0.25, 0.125], ["Sn", "32g", 0.1793, 0.0716, 0.4383]], "relaxed_in": "r²SCAN", "starting_structure": "a calculated one from the Materials Project"}, "ground_state": {"method": "r²SCAN", "program": "dft", "energy_above_hull_meV_per_atom": 39, "magnetic_order": "none"}, "notes_on_the_results": {"notes": ["The plasma frequency is 3.79 eV in the ab plane and 3.61 along c, with a root mean square of 3.73.", "The resistivity times λ is 21.9 × 10⁻¹⁶ Ω m² in the ab plane and 28.1 along c, with a harmonic mean of 23.7.", "The remaining notes are on the crystal's structure and ground state.", "Another structure of this formula, one from the Materials Project in space group P3_121, lies 14 meV per atom below the crystal."]}, "run_times": {"this_property": ["r²SCAN single point with band energies, 9 runs (20 atoms, 100 k-points): from 12 s (bands at 30 k-points) to 1.9 min (bands at 840 k-points) on 16 vCPUs (AMD EPYC), summing to 7.7 min.", "BoltzTraP2, band interpolation and Boltzmann transport, 5 runs (20 atoms): from 3 s (8 bands, 30 irreducible k-points) to 15 s (9 bands, 335 irreducible k-points) on 4 vCPUs (AMD EPYC), summing to 39 s.", "Together these used 2.1 vCPU-hours."]}}